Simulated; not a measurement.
{"layers_of": "CH2CHCHCH2", "formula": "C4H6", "series": "Only the coverage changes.", "face": "Rh(111)", "about": "Part of a network of reactions for the thermal atomic layer deposition of Rh on itself. The slab was cut from the crystal at rev-vdW-DF2's lattice (a = 3.811 Å), and is 6.6 Å thick, with its lowest 50% of atoms held. In rev-vdW-DF2's tests of this slab with Cl, CO and an adatom, a finer k-mesh than the energies' moved an energy of adsorption by up to 0.01 eV (0.6%), a wider cell (where the site was the same) by 0.04 eV (2.1%), and more held layers by 0.06 eV (3.0%), where the percentages are of those energies' mean size. The clean slab has no moment in rev-vdW-DF2, but r²SCAN+rVV10 has a magnetic state that is 3 meV an atom lower, which isn't used.", "method": "Plane-wave PAW DFT in our DFT code. rev-vdW-DF2 made the structures and vibrations, from starts that learned potentials proposed, and r²SCAN+rVV10, optB88-vdW and RPBE are single points on those structures. optB88-vdW is close kin to rev-vdW-DF2, so their agreement shows little. RPBE has no dispersion, so it binds large fragments too weakly, to the slab and to each other. A star marks what is adsorbed. Energies are electronic, with no zero-point energy unless they say so. PET-MAD ran with D3 dispersion. The slab is Rh64, with its lowest 32 atoms held, in a cell of 1.01 nm² by 25 Å, with a dipole correction. Its k-mesh is 2×2 shifted for structures and 3×3 shifted for energies, which are extrapolated from a Gaussian smearing of 0.2 eV. Each energy had a search for lower electronic states. rev-vdW-DF2's also tested for a magnet, and the other methods have spin only where it found one. Each layer is the lowest that was found with every copy whole and touching the slab, and with no atom of the slab over about 1.8 Å from its site. It has to repeat with the cell, so an order that doesn't fit is missed. Copies may not come within bonding distance, of about 1.25 single bonds, except by metal, Si or B atoms, or as bare P. Nothing here tests a layer against breaking up, or against a compound of the film.", "known_errors": ["Against 9 binding energies of H, O and small molecules on Ru, Rh and Ir, derived from measurements, the mean absolute error was 0.33 eV (29% of the mean size) in rev-vdW-DF2, 0.49 (43%) in r²SCAN+rVV10, 0.33 (29%) in optB88-vdW and 0.29 (25%) in RPBE. In rev-vdW-DF2, all of them were too strong. RPBE's error is mostly that of NH₃ and two alkanes, which it binds too weakly or not at all. In rev-vdW-DF2, 7 differences between them of over 0.2 eV (0.61 on average) were 25% off, and 100% had the right sign. So rev-vdW-DF2 missed our pass mark (0.2 eV and 25%, with differences under 50% off and 85% right in sign). Trends between faces are barely tested. No measured case had a halogen, a precursor or a large ligand, or was on Mo or a compound.", "Against the 7 densest layers seen in vacuum on Ru and Rh, the mean absolute error was 0.10 of a layer (17% of the mean size) in rev-vdW-DF2, 0.14 (23%) in r²SCAN+rVV10, 0.10 (17%) in optB88-vdW and 0.08 (14%) in RPBE. Ours end where one more molecule binds by under 30 kT, partly at assumed temperatures, and Cl's and Br's were 56% and 31% too dense in rev-vdW-DF2, though slow sticking may limit the measured ones. Against 2 measured falls of binding with coverage on Ru, the mean absolute error was 0.18 eV (41% of the mean size) in rev-vdW-DF2, 0.15 (34%) in r²SCAN+rVV10, 0.18 (40%) in optB88-vdW and 0.07 (16%) in RPBE. So rev-vdW-DF2 met our pass mark (20% in the layers, and 0.2 eV and 50% in the falls). No measured case was of a large ligand, or on Mo or a compound.", "For 42 random fragments and faces, a search twice as long from another seed differed by 0.010 eV a copy on average over 216 counts (4% of their mean change with coverage), and 0.24 at worst, where no atom of the slab had moved by over 0.8 Å. Where one had, it was 0.037 eV a copy on average over 69 counts (11% of their mean change with coverage), and 0.23 at worst.", "In 54 random cases with no spin in the narrower cells, VASP's r²SCAN+rVV10 gave the changes in a copy's mean energy with coverage within 0.011 eV of this program's on average (2.4% of their mean size), and 0.05 eV at worst."], "search": "At each count the learned potential PET-MAD began 80 to 96 relaxations, of ordered and random arrangements and of changes to the lowest. Another learned potential also ranked the lowest, with short anneals. DFT relaxed up to 5 of each count, and a lower one may exist.", "reaction": "CH2CHCHCH2(g) → CH2CHCHCH2*", "how_to_read": "A further copy's energy is the mean for those added since the row before. Structures have z from the clean slab's highest atom, and leave out H. Distances between copies leave out H.", "clean_face_in_rev-vdW-DF2": {"sides_Å": [[10.78, 0.0], [-5.39, 9.34]], "repeats_of_its_smallest_cell": 16, "work_function_eV": 5.43, "highest_atoms_Å": "Rh -0.01 0.00 -2.17; Rh -1.35 2.34 -2.17; Rh -2.70 4.67 -2.17; Rh -4.05 7.00 -2.17; Rh 2.69 0.00 -2.17; Rh 1.34 2.34 -2.17; Rh -0.01 4.67 -2.17; Rh -1.35 7.01 -2.17; Rh 5.38 0.00 -2.17; Rh 4.04 2.34 -2.17; Rh 2.69 4.67 -2.17; Rh 1.34 7.01 -2.17; Rh 8.08 0.00 -2.17; Rh 6.73 2.34 -2.17; Rh 5.38 4.67 -2.17; Rh 4.04 7.01 -2.17; Rh -0.01 1.56 0.00; Rh -1.35 3.89 0.00; Rh -2.70 6.23 0.00; Rh -4.05 8.56 0.00; Rh 2.69 1.56 0.00; Rh 1.34 3.89 0.00; Rh -0.01 6.23 0.00; Rh -1.36 8.56 0.00; Rh 5.38 1.56 0.00; Rh 4.04 3.89 0.00; Rh 2.69 6.23 0.00; Rh 1.34 8.56 0.00; Rh 8.08 1.56 0.00; Rh 6.73 3.89 0.00; Rh 5.38 6.23 0.00; Rh 4.03 8.56 0.00"}, "layers": [{"copies": 1, "per_nm²": 1.0, "each_further_copy_eV": {"rev-vdW-DF2": -2.32, "r²SCAN+rVV10": -2.73, "optB88-vdW": -2.23, "RPBE": -0.99, "range": "1.74 eV, 84% of their mean size (0.50 eV without RPBE)", "signs": "agree"}, "in_rev-vdW-DF2": {"copies_by_their_bonds": {"C to 1 Rh (×4)": 1}, "bonds_to_the_slab_Å": {"C–Rh": "2.16 to 2.17"}, "mean_bader_charge_e": -0.07, "work_function_eV": 4.62, "largest_move_of_a_slab_atom_Å": 0.21, "structure_Å": "C -1.94 8.83 2.27; C -0.71 8.13 2.22; C -0.64 6.67 2.22; C 0.59 5.96 2.28"}}, {"copies": 2, "per_nm²": 2.0, "each_further_copy_eV": {"rev-vdW-DF2": -2.13, "r²SCAN+rVV10": -2.53, "optB88-vdW": -2.07, "RPBE": -0.74, "range": "1.79 eV, 96% of their mean size (0.46 eV without RPBE)", "signs": "agree"}, "mean_of_all_copies_eV": {"rev-vdW-DF2": -2.23, "r²SCAN+rVV10": -2.63, "optB88-vdW": -2.15, "RPBE": -0.87}, "in_rev-vdW-DF2": {"copies_by_their_bonds": {"C to 1 Rh (×4)": 2}, "bonds_to_the_slab_Å": {"C–Rh": "2.16 to 2.18"}, "to_the_nearest_other_copy_Å": "4.22", "mean_bader_charge_e": -0.14, "work_function_eV": 4.11, "largest_move_of_a_slab_atom_Å": 0.21, "structure_Å": "C -1.41 3.26 2.27; C -1.42 4.68 2.21; C -2.66 5.46 2.21; C -2.68 6.88 2.28; C 3.99 3.29 2.28; C 3.97 4.70 2.21; C 2.74 5.48 2.21; C 2.71 6.90 2.27"}}, {"copies": 3, "per_nm²": 3.0, "each_further_copy_eV": {"rev-vdW-DF2": -2.11, "r²SCAN+rVV10": -2.45, "optB88-vdW": -2.04, "RPBE": -0.29, "range": "2.16 eV, 125% of their mean size (0.41 eV without RPBE)", "signs": "agree"}, "mean_of_all_copies_eV": {"rev-vdW-DF2": -2.19, "r²SCAN+rVV10": -2.57, "optB88-vdW": -2.11, "RPBE": -0.68}, "in_rev-vdW-DF2": {"copies_by_their_bonds": {"C to 1 Rh (×4)": 3}, "bonds_to_the_slab_Å": {"C–Rh": "2.11 to 2.23"}, "to_the_nearest_other_copy_Å": "3.25 to 3.46", "mean_bader_charge_e": -0.27, "work_function_eV": 4.08, "largest_move_of_a_slab_atom_Å": 0.22, "structure_Å": "C 0.86 -0.68 2.13; C 0.17 0.61 2.23; C 0.90 1.84 2.23; C 2.36 1.86 2.13; C 0.64 8.12 2.06; C 0.53 6.66 2.09; C 1.76 5.87 2.17; C 3.07 6.41 2.27; C 8.74 3.65 2.13; C 7.38 4.21 2.17; C 6.15 3.48 2.17; C 5.97 2.03 2.13"}}, {"copies": 4, "per_nm²": 4.0, "each_further_copy_eV": {"rev-vdW-DF2": -0.34, "r²SCAN+rVV10": -0.82, "optB88-vdW": -0.1, "RPBE": 2.11, "range": "2.93 eV, 348% of their mean size (0.72 eV without RPBE)", "signs": "differ, but only by RPBE's"}, "mean_of_all_copies_eV": {"rev-vdW-DF2": -1.72, "r²SCAN+rVV10": -2.13, "optB88-vdW": -1.61, "RPBE": 0.02}, "in_rev-vdW-DF2": {"copies_by_their_bonds": {"C to 1 Rh (×3); C to 2 Rh": 2, "C to 1 Rh (×4)": 2}, "bonds_to_the_slab_Å": {"C–Rh": "2.08 to 2.53"}, "to_the_nearest_other_copy_Å": "2.93 to 3.24", "mean_bader_charge_e": -0.31, "work_function_eV": 3.94, "largest_move_of_a_slab_atom_Å": 0.22, "structure_Å": "C -2.89 2.40 2.02; C -1.78 3.36 2.10; C -0.44 2.86 2.18; C -0.14 1.48 2.26; C 0.30 6.07 2.12; C 1.73 5.88 2.19; C 2.57 7.02 2.21; C 2.01 8.37 2.09; C -5.15 7.94 1.88; C -5.09 6.49 2.02; C -3.79 5.88 2.17; C -2.61 6.63 2.32; C 4.44 0.32 1.92; C 3.19 1.02 2.17; C 3.03 2.43 2.19; C 4.11 3.41 2.12"}}, {"copies": 5, "per_nm²": 5.0, "each_further_copy_eV": {"rev-vdW-DF2": 2.78, "r²SCAN+rVV10": 2.89, "optB88-vdW": 2.6, "RPBE": 3.64, "range": "1.04 eV, 35% of their mean size (0.29 eV without RPBE)", "signs": "agree"}, "mean_of_all_copies_eV": {"rev-vdW-DF2": -0.82, "r²SCAN+rVV10": -1.13, "optB88-vdW": -0.77, "RPBE": 0.75}, "in_rev-vdW-DF2": {"copies_by_their_bonds": {"C to 1 Rh (×2)": 2, "C to 1 Rh (×4)": 1, "C to 1 Rh; C to 2 Rh; H to 1 Rh": 1, "C to 1 Rh (×3); C to 2 Rh": 1}, "bonds_to_the_slab_Å": {"C–Rh": "2.08 to 2.52", "H–Rh": "1.85"}, "to_the_nearest_other_copy_Å": "2.99 to 3.06", "mean_bader_charge_e": -0.24, "work_function_eV": 4.07, "largest_move_of_a_slab_atom_Å": 0.22, "structure_Å": "C 3.45 3.94 2.06; C 2.80 2.65 2.20; C 3.55 1.44 2.24; C 5.00 1.53 2.07; C 5.65 8.09 4.18; C 5.72 7.87 2.86; C 4.89 6.87 2.12; C 3.55 7.34 1.73; C 10.22 3.42 2.06; C 10.46 1.97 2.10; C 9.42 1.01 2.10; C 8.01 1.20 2.17; C -1.01 7.85 2.13; C -0.10 6.70 2.24; C 0.95 6.70 3.25; C 1.21 7.65 4.17; C 7.72 5.67 2.08; C 7.06 4.37 2.27; C 6.42 4.13 3.57; C 6.47 4.95 4.64"}}], "denser_layers": "The search stopped once further copies bound over 3.5 eV more weakly than a lone one on PET-MAD. Beyond 4 in the cell further copies are unbound against CH2CHCHCH2(g) in every method, so those rows are forced packings. A real layer may saturate well before that.", "lower_structures": ["In rev-vdW-DF2, with 5 in the cell, a start in which a copy rose out of contact with the slab ended 1.51 eV a cell lower, so that layer is at best metastable."], "whether_the_methods_agree_on_further_copies": {"margin_eV": 0.05, "on_each_member's_sign": {"agree": 4, "disagree": 1}, "on_each_pair's_order": {"agree": 9, "disagree": 0, "too_close_to_tell": 1}}, "run_times": ["a search for a fragment's layers with the learned potential PET-MAD (124 atoms): 1,472 s on 16 vCPUs (AMD EPYC).", "anneals by molecular dynamics, and relaxations with a learned potential, and not DFT, 5 runs (74 to 114 atoms): 87 to 106 s each on one shared H100.", "relaxations with a learned potential, and not DFT, 5 runs (74 to 114 atoms): 1 to 3 s each on one shared H100.", "rev-vdW-DF2 relaxation of a slab in our DFT code, 23 runs (64 to 114 atoms): 27 to 569 s each on 16 vCPUs (AMD EPYC).", "rev-vdW-DF2 single point on a slab in our DFT code, with a search for lower electronic states, 7 runs (64 to 114 atoms): 18 to 298 s each on 16 vCPUs (AMD EPYC).", "r²SCAN+rVV10 single point on a slab in our DFT code, with a search for lower electronic states, 6 runs (64 to 114 atoms): 101 to 189 s each on 16 vCPUs (AMD EPYC).", "optB88-vdW single point on a slab in our DFT code, with a search for lower electronic states, 6 runs (64 to 114 atoms): 40 to 58 s each on 16 vCPUs (AMD EPYC).", "RPBE single point on a slab in our DFT code, with a search for lower electronic states, 6 runs (64 to 114 atoms): 29 to 43 s each on 16 vCPUs (AMD EPYC)."]}